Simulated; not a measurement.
{"formula": "Ca4Mg3", "space_group": "R-3", "property": "orbital make-up of the electronic states", "method": {"name": "r²SCAN, with Löwdin's projections of the states", "program": "our DFT code", "known_error": "In our tests on 61 crystals, our DFT code and VASP agreed within 0.05 eV on a centre and 1 point on a share nine times in ten, but another choice of orbitals often changes a share by 10 to 60% of itself, and typically moves a centre by 0.1 eV, or by 0.3 for an early metal's d and 0.7 for a metal's p."}, "notes": ["Our DFT code projects the states on free atoms' orbitals, made orthogonal by Löwdin's method, and our own script averages over energy, so counts and shares are approximate.", "Densities of states are of both spins, and are converged to about 5%, except beside narrow peaks and in dips. Those at the Fermi level are averaged over about 0.1 eV, so beside a steep edge they take in its tail.", "The empty d shell of Ca is projected on for the shares, and not for the counts.", "The d shell of Ca is wide enough to take in part of the neighbours' states, so its weight at the Fermi level can be too high."], "caution": "Some of these results are doubtful; see the notes after them.", "values": {"states_at_the_fermi_level_per_eV_per_atom": 0.92, "mean_states_per_eV_per_atom_in_ranges_from_the_fermi_level": {"−1.5 to 0 eV": 0.64, "−0.3 to 0 eV": 0.94, "0 to 0.3 eV": 0.79, "0 to 1.5 eV": 0.84}, "shares_at_the_fermi_level_percent": {"Ca 3d": 57, "the rest": 43}, "states_at_the_fermi_level_per_eV_per_atom_of_its_element": {"Ca 3d": 0.92}}, "structure": {"cell": {"a": 15.079, "c": 7.01}, "sites": [["Ca", "3a", 0, 0, 0], ["Ca", "3b", 0, 0, 0.5], ["Ca", "18f", 0.0507, 0.2488, 0.1722], ["Mg", "18f", 0.0486, 0.2325, 0.6768]], "relaxed_in": "r²SCAN", "starting_structure": "a calculated one from the Alexandria database"}, "ground_state": {"method": "r²SCAN", "program": "our DFT code", "energy_above_hull_meV_per_atom": 35, "magnetic_order": "none"}, "notes_on_the_results": {"notes": ["This analysis names no shell of its elements.", "Within 1.5 eV of the Fermi level the density of states, per eV and atom and averaged over about 0.1 eV, is highest (1.03) at +1.20 eV. Within 1.5 eV of the Fermi level it is lowest (0.46) at −1.25 eV.", "The rest of the states lies in shells that aren't named, such as most elements' outer s, or in no orbital, as between the atoms. At the Fermi level it is so large that the named shells are a poor description. Most metals' empty p shells aren't projected on, so their neighbours' counts and shares take in part of that weight."]}, "run_times": {"this_property": ["Our DFT code, r²SCAN single point with density of states (14 atoms, 6×6×6 k-mesh, 11×11×11 k-mesh for the density of states): 59 s on 16 vCPUs (AMD EPYC)."]}}